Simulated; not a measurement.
{"material": "amorphous SiO₂/largely crystalline HfO₂ with an oxide layer of 75% P and 25% Y", "family": "dipole layers between amorphous silica and largely crystalline hafnia", "design": {"dopant": "P", "codopant": "Y", "share": 25}, "added_cations_1e14_per_cm2": {"P": 5.44, "Y": 1.81}, "method": "Learned potentials made this structure. NEP89 quenched the two films, and PET-MAD relaxed them, and then, with every mass set to 25 u, melted the middle of the stack at 5000 K, held it at 3200 K for 4.5 ps, cooled it to 1400 K in 9 ps and then to 100 K, and relaxed it. r²SCAN at 500 eV (PAW, Γ point, dipole correction) then relaxed it for up to 12 steps, towards 0.12 eV/Å. Atoms tagged 0 stayed where the potentials put them, and those tagged 2 moved as one body. The undoped stacks' and crystalline oxides' values were calculated beforehand in the DFT code, with the same PAW files. A threshold shift is the vacuum step of a blank, which is the same stack with a layer of HfO₂, less this stack's. Each film's order is measured by the strongest Bragg peak of its outermost 12 cations, which is 1 in a perfect crystal. With only that many atoms, even a glass has a sizeable peak by chance. They are mostly atoms that are held during the melt, so either film can be less ordered nearer the layer. A cell counts only if a chain of bonds to oxygen joins the silica to the hafnia. By our own rule, a bond is within 1.25 times the sum of two covalent radii, or 3.1 Å for Ag, Cd, Hg, Tl, Pb, Bi and Po. This test wasn't applied to the blank's cells, or to those of the check against measurements. In trials with P alone, no chain of bonds joined the silica to the hafnia in 3 of 16 cells. The shift of such a cell is that of two separate faces with the oxide between them, and not of a bonded gate stack.", "check_against_measurements": "This method missed its check: for six elements, differences between mean shifts were 0.32 V off, where 0.25 was allowed and predicting no change gives 0.44. That supports a large change's direction, and not its size. The other quantities are unchecked. No measured shift was compared for P. Measured with Y alone, in other stacks: −0.14 V for 0.1 nm of its oxide, and −0.22 V for 0.7 nm (Zheng et al., IEEE Transactions on Electron Devices, 2022).", "limits": "There is no silicon channel, gate metal or fixed charge, and the layer was put at the interface by hand. The potentials have no explicit long-range electrostatics. PET-MAD's energies favour large dipoles more than r²SCAN's do, so it probably exaggerates differences between layers. The slab's free faces can set its gap. The melt's height is fixed by an assumed volume for each oxide, which the added thickness mostly repeats.", "zero_of_the_shifts": "The blank only adds HfO₂ to HfO₂, which should shift nothing, yet its vacuum step lies 0.26 ± 0.05 V from that of the stack with no layer, for an unknown cause. So the zero of these shifts is unsure by about that much, and those from the blank were mostly more negative than the measured ones.", "threshold_shift_of_all_cells_V": {"mean": -0.42, "standard_error": 0.111, "cells": 114, "mean_from_the_stack_with_no_layer": -0.139}, "r2SCAN": {"vacuum_step_hafnia_less_silica_eV": -0.155, "slab_gap_eV": 4.321, "highest_filled_state_shares": {"O": 0.95, "Si": 0.0, "Hf": 0.05, "P": 0.0, "Y": 0.0}, "lowest_empty_state_shares": {"O": 0.72, "Si": 0.26, "Hf": 0.01, "P": 0.01, "Y": 0.01}, "threshold_shift_V": -0.796, "largest_force_left_eV_per_angstrom": 0.096, "dopants": {"P": {"effective_coordination_number": 3.88, "oxygen_bond_angstrom": 1.535, "share_of_its_oxygens_on_Si": 0.22, "share_of_its_oxygens_on_Hf": 0.57}, "Y": {"effective_coordination_number": 5.38, "oxygen_bond_angstrom": 2.28, "share_of_its_oxygens_on_Si": 0.08, "share_of_its_oxygens_on_Hf": 0.69}}, "strongest_Bragg_peak_of_the_outermost": {"Hf": 1.0, "Si": 0.57}, "fewest_bonds_to_cut_to_part_the_films": 5, "Si_O_Si_bridges": 45, "oxygens_on_one_Si": 6, "O_O_bonds": 0}, "structure_from_the_learned_potentials": {"cell_angstrom": [10.5, 10.5, 30.0], "elements": "O O O O Si O O Si O O O Si O O Si O O Si O O O O O O O O O O Si O Si O Si O O Si O Si O O O O Si O Si O O Si O O Si Si Si O O Si O O O O O Si Si O Si Si O Si Si Si O O O O O O O O O O Hf Hf Hf Hf Hf O Hf O O Hf Hf O O O O O O O O Hf O O O Hf Hf O Hf O O Hf Hf O Hf O O Hf O O O O O O Hf O O Hf Hf Hf O O Hf Hf Hf O Hf O O O O O O O O O O P O O O P O Y O Y O O O O O P O P O O O O P P O O", "tags": "01000010101100001000110010110110011101110110101010101000111111100011011021212121222121112212122222112212122111122221211112211211211122221111122111111111111111111111111111", "positions_angstrom": [[1.927, 1.31, 7.648], [5.455, 8.844, 11.808], [3.949, 4.829, 5.877], [0.362, 1.265, 5.528], [1.901, 1.433, 6.016], [4.692, 8.739, 5.393], [1.666, 4.776, 14.49], [2.369, 4.428, 6.007], [1.277, 0.204, 9.877], [0.579, 6.617, 7.451], [0.529, 6.676, 11.687], [5.734, 4.748, 11.812], [9.398, 4.539, 7.228], [5.057, 4.369, 8.078], [8.849, 8.543, 6.073], [2.846, 0.21, 5.501], [1.501, 9.057, 11.889], [0.757, 1.27, 8.765], [10.086, 7.746, 5.352], [2.122, 8.178, 5.872], [9.946, 0.081, 11.994], [8.734, 5.547, 13.535], [7.41, 8.107, 5.44], [7.438, 3.297, 8.454], [5.283, 2.41, 9.743], [5.612, 6.641, 6.687], [4.897, 7.848, 9.528], [3.214, 7.216, 11.467], [5.364, 5.053, 6.647], [9.568, 4.51, 11.159], [3.153, 2.914, 12.316], [6.166, 9.104, 7.511], [8.04, 3.655, 6.976], [1.603, 3.228, 11.892], [0.567, 5.317, 9.504], [8.768, 8.243, 9.289], [9.86, 1.13, 7.96], [0.45, 9.815, 10.935], [3.04, 2.78, 13.985], [0.192, 2.427, 9.929], [2.357, 2.89, 5.454], [7.49, 9.048, 9.97], [8.36, 3.99, 13.352], [6.804, 4.389, 6.166], [10.495, 3.16, 11.417], [1.598, 4.3, 7.463], [3.812, 1.545, 11.683], [5.981, 8.136, 6.204], [7.903, 9.201, 12.566], [1.528, 5.65, 5.252], [5.05, 1.141, 10.673], [9.491, 1.085, 6.373], [6.036, 3.671, 9.136], [8.904, 10.156, 5.921], [3.611, 9.394, 7.699], [0.962, 7.053, 5.934], [2.284, 6.441, 16.297], [8.853, 6.742, 9.944], [6.842, 3.968, 12.683], [10.088, 8.91, 9.926], [4.235, 4.094, 12.018], [6.834, 9.584, 11.396], [4.773, 7.533, 11.137], [8.875, 8.168, 7.647], [4.966, 9.235, 8.59], [0.256, 5.11, 7.966], [5.569, 6.357, 11.947], [10.082, 5.917, 10.618], [3.306, 9.262, 6.1], [1.814, 7.511, 12.184], [4.801, 10.454, 9.616], [8.444, 2.309, 6.153], [2.699, 6.544, 24.686], [8.119, 7.513, 20.016], [2.695, 1.295, 24.688], [6.095, 5.272, 21.056], [6.197, 8.984, 24.744], [8.706, 5.477, 18.606], [4.444, 1.334, 22.734], [6.693, 9.465, 18.75], [9.698, 5.173, 23.214], [4.447, 2.588, 24.318], [0.948, 7.836, 24.316], [10.388, 6.099, 17.509], [7.946, 7.837, 24.316], [9.933, 5.538, 21.168], [1.204, 6.381, 20.527], [9.616, 0.487, 21.022], [7.946, 1.337, 22.733], [0.948, 2.586, 24.317], [0.923, 1.134, 20.439], [2.698, 8.985, 24.748], [7.323, 3.433, 17.307], [0.949, 4.058, 22.928], [0.943, 1.336, 22.732], [2.698, 3.736, 24.746], [9.696, 6.541, 24.686], [7.944, 6.587, 22.731], [5.678, 2.732, 15.757], [2.49, 8.888, 18.902], [6.196, 6.544, 24.686], [9.698, 3.732, 24.739], [2.64, 0.17, 21.132], [2.7, 10.423, 23.219], [7.426, 7.55, 18.205], [6.197, 1.295, 24.688], [6.197, 5.173, 23.215], [8.48, 3.465, 20.264], [6.366, 5.264, 15.887], [8.068, 5.64, 20.569], [4.522, 6.098, 16.806], [7.947, 9.31, 22.928], [6.197, 10.424, 23.218], [9.698, 8.981, 24.739], [6.198, 3.735, 24.743], [7.852, 1.584, 20.54], [4.445, 6.585, 22.729], [2.877, 7.702, 20.41], [5.448, 8.076, 20.485], [0.458, 2.458, 18.881], [3.659, 5.182, 18.423], [4.447, 4.058, 22.929], [4.447, 7.835, 24.316], [4.471, 10.192, 19.469], [3.974, 4.724, 15.332], [7.948, 2.588, 24.317], [4.073, 1.567, 20.513], [2.292, 3.478, 18.543], [4.447, 9.308, 22.929], [2.81, 5.295, 21.069], [9.156, 3.309, 18.317], [4.496, 6.237, 20.292], [9.699, 10.423, 23.216], [0.951, 9.309, 22.93], [2.698, 5.173, 23.216], [7.947, 4.06, 22.927], [6.384, 10.336, 21.062], [9.836, 8.874, 13.926], [10.179, 4.278, 16.876], [5.821, 6.364, 18.443], [1.03, 5.088, 18.996], [9.698, 1.291, 24.689], [0.946, 6.584, 22.732], [0.904, 7.603, 18.775], [7.957, 3.5, 14.904], [4.934, 8.798, 16.332], [3.904, 2.185, 18.494], [8.183, 1.452, 18.592], [5.953, 2.124, 20.068], [1.549, 6.288, 14.976], [4.359, 7.852, 15.281], [5.881, 1.523, 17.68], [6.297, 4.704, 10.307], [8.52, 7.278, 14.701], [8.89, 7.405, 16.869], [0.107, 6.566, 15.325], [2.307, 3.174, 16.397], [6.44, 0.666, 11.405], [1.376, 10.434, 18.914], [2.804, 3.796, 15.128], [4.908, 10.298, 16.361], [6.783, 3.766, 15.892], [6.396, 8.238, 16.454], [8.573, 0.615, 14.11], [4.062, 8.236, 17.602], [2.013, 7.163, 13.794], [5.757, 9.45, 19.968], [9.111, 10.051, 13.271], [9.513, 2.893, 12.77], [2.418, 2.696, 20.47]]}, "structure_after_r2SCAN": {"cell_angstrom": [10.5, 10.5, 30.0], "elements": "O O O O Si O O Si O O O Si O O Si O O Si O O O O O O O O O O Si O Si O Si O O Si O Si O O O O Si O Si O O Si O O Si Si Si O O Si O O O O O Si Si O Si Si O Si Si Si O O O O O O O O O O Hf Hf Hf Hf Hf O Hf O O Hf Hf O O O O O O O O Hf O O O Hf Hf O Hf O O Hf Hf O Hf O O Hf O O O O O O Hf O O Hf Hf Hf O O Hf Hf Hf O Hf O O O O O O O O O O P O O O P O Y O Y O O O O O P O P O O O O P P O O", "tags": "01000010101100001000110010110110011101110110101010101000111111100011011021212121222121112212122222112212122111122221211112211211211122221111122111111111111111111111111111", "positions_angstrom": [[1.927, 1.31, 7.648], [5.551, 8.84, 11.766], [3.949, 4.829, 5.877], [0.362, 1.265, 5.528], [1.901, 1.433, 6.016], [4.692, 8.739, 5.393], [2.189, 4.667, 14.338], [2.369, 4.428, 6.007], [1.308, 0.224, 9.87], [0.579, 6.617, 7.451], [0.674, 6.644, 11.682], [5.833, 4.74, 11.784], [9.398, 4.539, 7.228], [5.057, 4.369, 8.078], [8.849, 8.543, 6.073], [2.846, 0.21, 5.501], [1.68, 9.014, 11.812], [0.757, 1.27, 8.765], [10.086, 7.746, 5.352], [2.122, 8.178, 5.872], [10.045, -0.066, 11.967], [8.916, 5.338, 13.501], [7.41, 8.107, 5.44], [7.438, 3.297, 8.454], [5.326, 2.42, 9.725], [5.612, 6.641, 6.687], [5.001, 7.844, 9.497], [3.336, 7.149, 11.322], [5.364, 5.053, 6.647], [9.714, 4.498, 11.184], [3.277, 2.867, 12.231], [6.166, 9.104, 7.511], [8.04, 3.655, 6.976], [1.715, 3.177, 11.854], [0.626, 5.322, 9.487], [8.86, 8.224, 9.299], [9.86, 1.13, 7.96], [0.568, 9.738, 10.9], [3.368, 2.625, 13.869], [0.279, 2.47, 9.845], [2.357, 2.89, 5.454], [7.636, 9.062, 10.013], [8.503, 3.821, 13.198], [6.804, 4.389, 6.166], [10.623, 3.123, 11.351], [1.598, 4.3, 7.463], [3.862, 1.487, 11.591], [5.981, 8.136, 6.204], [7.926, 9.316, 12.649], [1.528, 5.65, 5.252], [5.127, 1.133, 10.631], [9.491, 1.085, 6.373], [6.049, 3.691, 9.13], [8.904, 10.156, 5.921], [3.611, 9.394, 7.699], [0.962, 7.053, 5.934], [2.721, 6.305, 16.154], [8.932, 6.725, 9.974], [6.954, 3.904, 12.587], [10.251, 8.827, 9.849], [4.334, 4.069, 11.923], [6.933, 9.606, 11.415], [4.899, 7.51, 11.107], [8.875, 8.168, 7.647], [4.966, 9.235, 8.59], [0.256, 5.11, 7.966], [5.68, 6.347, 11.95], [10.184, 5.917, 10.637], [3.306, 9.262, 6.1], [1.988, 7.468, 12.118], [4.845, 10.461, 9.582], [8.444, 2.309, 6.153], [3.506, 6.117, 24.482], [8.877, 7.084, 19.892], [3.502, 0.868, 24.485], [6.88, 4.86, 20.882], [7.004, 8.557, 24.541], [9.388, 5.061, 18.444], [5.251, 0.907, 22.531], [7.462, 9.137, 18.548], [10.504, 4.746, 23.011], [5.254, 2.16, 24.115], [1.755, 7.409, 24.113], [11.05, 5.795, 17.37], [8.753, 7.41, 24.112], [10.736, 5.089, 20.973], [1.98, 5.989, 20.344], [10.393, 0.078, 20.811], [8.753, 0.91, 22.53], [1.754, 2.159, 24.114], [1.664, 0.767, 20.215], [3.505, 8.558, 24.544], [7.992, 3.043, 17.123], [1.756, 3.631, 22.725], [1.75, 0.908, 22.529], [3.504, 3.309, 24.542], [10.503, 6.114, 24.483], [8.751, 6.159, 22.528], [6.07, 2.499, 15.822], [3.233, 8.597, 18.852], [7.002, 6.116, 24.483], [10.504, 3.305, 24.536], [3.398, -0.291, 20.864], [3.506, 9.996, 23.016], [8.06, 7.186, 18.168], [7.004, 0.867, 24.485], [7.004, 4.746, 23.012], [9.25, 3.046, 20.069], [6.924, 4.955, 15.868], [8.859, 5.184, 20.417], [5.139, 5.819, 16.703], [8.754, 8.883, 22.725], [7.004, 9.996, 23.015], [10.505, 8.554, 24.536], [7.005, 3.308, 24.54], [8.641, 1.175, 20.328], [5.252, 6.157, 22.526], [3.677, 7.297, 20.28], [6.259, 7.735, 20.285], [1.185, 2.128, 18.697], [4.302, 4.814, 18.169], [5.254, 3.63, 22.726], [5.254, 7.408, 24.113], [5.268, 9.848, 19.279], [4.507, 4.568, 15.121], [8.754, 2.16, 24.114], [4.817, 1.202, 20.351], [3.019, 3.138, 18.419], [5.254, 8.881, 22.726], [3.596, 4.866, 20.847], [9.876, 2.951, 18.082], [5.272, 5.886, 20.205], [10.506, 9.996, 23.013], [1.758, 8.882, 22.726], [3.504, 4.745, 23.013], [8.754, 3.632, 22.724], [7.214, 9.954, 20.868], [9.954, 8.551, 13.697], [10.804, 4.012, 16.647], [6.426, 6.015, 18.356], [1.72, 4.745, 18.778], [10.504, 0.864, 24.486], [1.753, 6.157, 22.528], [1.646, 7.287, 18.725], [8.229, 3.141, 14.675], [5.551, 8.471, 16.121], [4.606, 1.814, 18.357], [8.938, 1.077, 18.38], [6.71, 1.708, 19.872], [1.974, 6.157, 14.843], [4.9, 7.69, 15.011], [6.597, 1.143, 17.564], [6.354, 4.749, 10.261], [8.848, 6.987, 14.777], [9.51, 7.124, 16.859], [0.516, 6.313, 15.158], [2.872, 3.044, 16.286], [6.516, 0.681, 11.352], [2.07, 10.098, 18.674], [3.298, 3.677, 15.003], [5.715, 9.955, 16.208], [7.252, 3.441, 15.83], [6.935, 7.702, 16.281], [9.062, 0.377, 14.31], [4.674, 7.933, 17.403], [2.35, 7.107, 13.687], [6.542, 9.113, 19.78], [9.3, 9.87, 13.285], [9.579, 2.686, 12.559], [3.152, 2.303, 20.341]]}, "notes_on_the_results": {"note": "This is one small cell. Its step scatters from cell to cell by 0.6 to 1.2 V, depending on the layer, so only the mean of many is a prediction. A state's shares are as the DFT code divides it among the atoms, and another division would give other shares. In 26 of the 114 cells in the mean, cutting 3 bonds or fewer would part the two films. The other 88 have a mean shift of −0.44 ± 0.13 V."}, "run_times": ["melt and quench of 2 cells with the learned potential PET-MAD, 64 runs (170 atoms): 2,610 to 5,539 s each on 4 vCPUs (AMD EPYC, Intel Xeon).", "r²SCAN relaxation, 128 runs (170 atoms): 126 to 662 s each on 16 vCPUs (AMD EPYC, Intel Xeon).", "HSE06 single point, 3 runs (170 atoms): 481 to 887 s each on 16 vCPUs (AMD EPYC, Intel Xeon)."]}